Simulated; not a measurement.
{"guest": "Sn", "face": "Ru(10-15)", "about": "Sn in place of Ru, from the face inwards. That bears on whether it gathers at the face of a growing film of Ru, or is buried in it. The face was cut from the crystal with a = 2.71, c = 4.28 Å. It has narrow (0001) terraces, between steps of both close-packed sorts.", "method": "Plane-wave PAW DFT in VASP 6.6.1, with its usual datasets at 450 eV. rev-vdW-DF2 made the structures, from the proposals of the learned potential PET-MAD. RPBE, BEEF-vdW and r²SCAN+rVV10 are single points on those, with all lengths scaled to each one's own lattice. The face is an ideal one, in a small cell with no other defect, and energies are electronic unless they say otherwise. The slab is Ru78, 9.6 Å thick with its lowest 21 atoms held, in a cell of 1.01 nm² by 23.3 Å. Its k-mesh is 2×3 shifted for structures and 3×4 shifted for energies, which are extrapolated from a Gaussian smearing of 0.2 eV, and have a dipole correction. The slab's runs have no spin, and each state was tested for a magnet from one start in rev-vdW-DF2. Against rev-vdW-DF2's, lengths are +0.9% in RPBE, +0.8% in BEEF-vdW, -0.3% in r²SCAN+rVV10. The guest is counted from solid α-Sn, and the atom that it replaces from solid Ru.", "search": "One Ru atom was replaced in each of 4 of its planes. At each site, PET-MAD relaxed 32 starts up to 1.5 Å off the site, and DFT the lowest one or two that stayed within 2.4 Å of it and left the other atoms on theirs. Any structure in which whole planes of the film had slid was set aside, even if lower, since these values are for the unfaulted film. The guest may be lower between the atoms, on top of the face, or where a neighbour has filled the site, none of which is sought here, and nor is any barrier.", "known_errors": ["Our check against measurements, mostly quoted ones, had only lone atoms in pure metals, with no halogen and only two on a lattice site. It added the interstitials' zero-point energies. For the deepest H's energy against the enthalpy of solution in the bulk, in 14 cases (H), rev-vdW-DF2 was off by a mean 0.11 eV (24% of their mean size), and by 21% in the changes between them, which met our mark. The first figure is 42% in RPBE, 52% in BEEF-vdW and 23% in r²SCAN+rVV10. For the face's state against the deepest, beside the enthalpy of segregation, in 15 cases (C, S, Si and H), rev-vdW-DF2 was off by a mean 0.29 eV (23% of their mean size), and by 56% in the changes between them, which missed our mark. The first figure is 25% in RPBE, 25% in BEEF-vdW and 30% in r²SCAN+rVV10. Those on a lattice site were off by 0.70 eV (50%) and 0.75 eV (79%), against measurements that we had marked beforehand as weak.", "In random samples, the differences between a case's states and tops moved by a mean 0.01 eV (1% of their mean size) and at most 0.10 eV, in 174 cases, with two more k-points each way in rev-vdW-DF2. Lone atoms' formation energies then moved by a mean 0.01 eV (1% of their mean size) and at most 0.14 eV, in 171 cases. The Bader charges' grid wasn't tested.", "Our DFT code, a second code with its own datasets, differed on the energies between states and tops by a mean 0.02 eV (1% of their mean size) and at most 0.14 eV, in 122 cases, and in r²SCAN+rVV10 by a mean 0.02 eV (1% of their mean size) and at most 0.15 eV, in 122 cases. It didn't repeat the formation energies.", "On lattice sites, a larger slab moved those differences in rev-vdW-DF2 by a mean 0.11 eV (13% of their mean size) and at most 0.53 eV, in 18 cases, and the formation energies by a mean 0.09 eV (5% of their mean size) and at most 0.59 eV, in 20 cases.", "Between the atoms, a larger slab moved those differences in rev-vdW-DF2 by a mean 0.08 eV (4% of their mean size) and at most 0.37 eV, in 9 cases, and the formation energies by a mean 0.05 eV (4% of their mean size) and at most 0.20 eV, in 9 cases.", "With three times the starts, on the same potential, 1 of 119 states and 1 of 15 tops were new or over 0.05 eV lower."], "sites": [{"site_under_the_outermost_atoms_Å": 0.0, "the_guest_lies": "in the site", "formation_energy_eV": {"rev-vdW-DF2": -2.34, "RPBE": -2.08, "BEEF-vdW": -2.17, "r²SCAN+rVV10": -2.49, "range": "0.41 eV, 18% of their mean size", "signs": "agree"}, "energy_over_that_at_3.9_Å_eV": {"rev-vdW-DF2": -3.02, "RPBE": -2.78, "BEEF-vdW": -2.77, "r²SCAN+rVV10": -3.05, "range": "0.28 eV, 10% of their mean size", "signs": "agree"}, "in_rev-vdW-DF2": {"move_off_the_site_Å": 0.38, "height_over_the_clean_face's_outermost_atoms_Å": 0.38, "nearest_neighbours_Å": {"Ru": [2.8, 2.8, 2.85, 2.85, 2.87, 2.87, 2.92]}, "bader_charge_e": 0.28, "largest_move_of_a_film_atom_Å": 0.1, "it_and_its_neighbours_Å": "Sn 0.00 0.00 0.38; Ru 0.35 -2.75 0.03; Ru -0.25 2.77 0.02; Ru -1.65 1.18 -1.62; Ru -1.36 -1.51 -1.62; Ru 2.38 -1.14 -0.76; Ru 2.08 1.63 -0.76; Ru 0.72 0.08 -2.45"}}, {"site_under_the_outermost_atoms_Å": 0.8, "the_guest_lies": "in the site", "formation_energy_eV": {"rev-vdW-DF2": -1.49, "RPBE": -1.28, "BEEF-vdW": -1.38, "r²SCAN+rVV10": -1.59, "range": "0.31 eV, 22% of their mean size", "signs": "agree"}, "energy_over_that_at_3.9_Å_eV": {"rev-vdW-DF2": -2.16, "RPBE": -1.98, "BEEF-vdW": -1.98, "r²SCAN+rVV10": -2.15, "range": "0.18 eV, 9% of their mean size", "signs": "agree"}, "in_rev-vdW-DF2": {"move_off_the_site_Å": 0.67, "height_over_the_clean_face's_outermost_atoms_Å": -0.16, "nearest_neighbours_Å": {"Ru": [2.77, 2.77, 2.77, 2.78, 2.85, 2.85, 3.08, 3.16, 3.16]}, "bader_charge_e": 0.4, "largest_move_of_a_film_atom_Å": 0.07, "it_and_its_neighbours_Å": "Sn 0.00 0.00 -0.16; Ru 1.81 1.60 -1.50; Ru 2.12 -1.17 -1.50; Ru -2.55 1.09 -0.04; Ru -2.26 -1.61 -0.04; Ru 0.00 -2.79 -0.75; Ru -0.60 2.72 -0.75; Ru 0.44 0.05 -3.20; Ru -1.85 1.15 -2.44; Ru -1.55 -1.52 -2.44"}}, {"site_under_the_outermost_atoms_Å": 2.3, "the_guest_lies": "in the site", "formation_energy_eV": {"rev-vdW-DF2": 0.59, "RPBE": 0.63, "BEEF-vdW": 0.49, "r²SCAN+rVV10": 0.45, "range": "0.18 eV, 33% of their mean size", "signs": "agree"}, "energy_over_that_at_3.9_Å_eV": {"rev-vdW-DF2": -0.08, "RPBE": -0.07, "BEEF-vdW": -0.11, "r²SCAN+rVV10": -0.12, "range": "0.05 eV, of values near zero", "signs": "agree"}, "in_rev-vdW-DF2": {"move_off_the_site_Å": 0.04, "height_over_the_clean_face's_outermost_atoms_Å": -2.3, "nearest_neighbours_Å": {"Ru": [2.66, 2.66, 2.68, 2.69, 2.69, 2.75, 2.78, 2.78, 2.78, 2.78, 2.81, 2.82]}, "bader_charge_e": 0.68, "largest_move_of_a_film_atom_Å": 0.17, "it_and_its_neighbours_Å": "Sn 0.00 0.00 -2.30; Ru 0.17 -1.44 -0.07; Ru -0.14 1.45 -0.07; Ru 2.23 0.24 -0.82; Ru -1.61 1.22 -4.07; Ru -1.31 -1.54 -4.08; Ru 0.79 0.08 -4.93; Ru -0.25 2.77 -2.28; Ru 2.12 1.62 -3.08; Ru 0.35 -2.76 -2.28; Ru 2.42 -1.13 -3.08; Ru -2.07 -1.65 -1.33; Ru -2.38 1.16 -1.33"}}, {"site_under_the_outermost_atoms_Å": 3.9, "the_guest_lies": "in the site", "formation_energy_eV": {"rev-vdW-DF2": 0.67, "RPBE": 0.7, "BEEF-vdW": 0.59, "r²SCAN+rVV10": 0.57, "range": "0.13 eV, 21% of their mean size", "signs": "agree"}, "in_rev-vdW-DF2": {"move_off_the_site_Å": 0.06, "height_over_the_clean_face's_outermost_atoms_Å": -3.82, "nearest_neighbours_Å": {"Ru": [2.7, 2.74, 2.74, 2.76, 2.76, 2.77, 2.77, 2.78, 2.78, 2.78, 2.78, 2.78]}, "bader_charge_e": 0.6, "largest_move_of_a_film_atom_Å": 0.16, "it_and_its_neighbours_Å": "Sn 0.00 0.00 -3.82; Ru 2.24 0.24 -2.33; Ru -1.65 1.19 -5.65; Ru -1.35 -1.53 -5.66; Ru -2.11 -1.61 -3.07; Ru -2.41 1.11 -3.06; Ru -0.17 1.37 -1.42; Ru 0.12 -1.38 -1.42; Ru 2.09 1.62 -4.68; Ru -0.32 2.76 -3.86; Ru 0.28 -2.76 -3.86; Ru 2.39 -1.14 -4.68; Ru 0.72 0.08 -6.51"}}], "run_times": ["rev-vdW-DF2 single points on a crystal at several volumes in VASP, 2 runs (2 atoms): 370 to 444 s each on 16 vCPUs (AMD EPYC).", "RPBE single points on a crystal at several volumes in VASP, 2 runs (2 atoms): 39 to 45 s each on 16 vCPUs (AMD EPYC, Intel Xeon).", "BEEF-vdW single points on a crystal at several volumes in VASP, 2 runs (2 atoms): 384 to 406 s each on 16 vCPUs (AMD EPYC, Intel Xeon).", "r²SCAN+rVV10 single points on a crystal at several volumes in VASP, 2 runs (2 atoms): 132 to 303 s each on 16 vCPUs (AMD EPYC).", "a search with the learned potential PET-MAD, 5 runs (78 atoms): 61 to 131 s each on 16 vCPUs (AMD EPYC, Intel Xeon).", "rev-vdW-DF2 relaxation of a slab in VASP, with the learned potential PET-MAD choosing the steps, 6 runs (78 atoms): 1,588 to 2,809 s each on 16 vCPUs (AMD EPYC, Intel Xeon).", "rev-vdW-DF2 single point on a slab in VASP, with Bader's charges by critic2, 5 runs (78 atoms): 1,188 to 1,823 s each on 16 vCPUs (AMD EPYC, Intel Xeon).", "RPBE, BEEF-vdW and r²SCAN+rVV10 single points on a slab in VASP, 5 runs (78 atoms): 7,068 to 11,514 s each on 16 vCPUs (AMD EPYC).", "rev-vdW-DF2 test for spin in VASP, 5 runs (78 atoms): 2,404 to 5,855 s each on 16 vCPUs (AMD EPYC, Intel Xeon)."]}